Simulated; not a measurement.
{"formula": "HoBe13", "space_group": "Fm-3c", "property": "relaxed structure and formation energy", "method": {"name": "r²SCAN", "program": "our DFT code", "known_error": "On compounds of trivalent lanthanides with 4f in the core in our tests, it missed measured volumes by 1.5% and five formation enthalpies by 0.1 eV per atom on average. Its competing phases and elements may have used one too. Put on one zero, their energies agreed within 0.13 meV per atom in nine of ten, but about one magnetic run in fifty ended in another state."}, "notes": ["A learned potential took the relaxation's first steps, and DFT finished it. No distortion of lower symmetry was looked for, except any that an order of spins or orbitals brings, so the crystal may be unstable against one.", "The hull is built from a list of measured and predicted phases of these elements, in the same method. Most of those were relaxed by a learned potential and then loosely by DFT, which in a few left the potential's cell as it was.", "The states at the Fermi level are averaged over about 0.1 eV.", "A label such as Be1 counts that element's sites, in the structure's order.", "Our list of phases has no other structure of this formula, so none was compared.", "Ho is calculated as trivalent, with its 4f electrons held in the core, so their moment and levels are left out. Its PAW file is pslibrary's, regenerated with an added f projector that was set by agreement with VASP."], "structure": {"cell": {"a": 10.161}, "sites": [["Ho", "8a", 0.25, 0.25, 0.25], ["Be", "8b", 0, 0, 0], ["Be", "96i", 0, 0.1141, 0.1766]], "relaxed_in": "r²SCAN", "before_relaxation": {"source": "a calculated one from the Materials Project", "space_group": "Fm-3c", "cell": {"a": 10.185}, "sites": [["Ho", "8a", 0.25, 0.25, 0.25], ["Be", "8b", 0, 0, 0], ["Be", "96i", 0, 0.1138, 0.1763]]}}, "values": {"formation_energy_eV_per_atom": -0.2, "energy_above_hull_meV_per_atom": 0, "band_gap_eV": 0.0, "states_at_fermi_level_per_eV_per_atom": 0.17, "unenhanced_sommerfeld_coefficient_mJ_per_K2_per_mol_of_atoms": 0.41, "density_g_per_cm3": 3.57, "volume_Å3_per_atom": 9.37, "magnetic_order_without_4f_moments": "none", "dimensions_of_bonding": 3, "is_polar": false, "nearest_neighbours_Å": {"Be–Be": 2.14, "Ho–Be": 2.99}, "neighbours": {"Ho": "24 Be at 2.99 Å", "Be1": "12 Be at 2.14 Å [icosahedron]", "Be2": "10 Be at 2.14 to 2.32 Å and 2 Ho at 2.99 Å"}, "lowest_mixture_of_other_formulas": [{"formula": "Ho2Be17", "space_group": "R-3m", "share_of_atoms": 0.679, "formation_energy_eV_per_atom": -0.154, "structure_is_by_analogy": true}, {"formula": "Be", "share_of_atoms": 0.321}], "energy_above_that_mixture_meV_per_atom": -96}, "measured": ["The measured magnetic order is antiferromagnetic, helical, k = (0, 0, 1/3) (quoted by Shimizu et al., arXiv:2406.16127, 2024). The calculation holds the 4f electrons of Ho in the core, and so leaves out their moments.", "A real order can be non-collinear, or repeat over a longer distance than any of the few arrangements that are calculated.", "Measured: density 3.51 g/cm³ (X-ray density)."], "notes_on_the_results": {"notes": ["The formation energy is relative to hcp Ho (with weak ferromagnetic 5d moments in r²SCAN; another order or stacking of that metal may lie slightly lower) and hcp Be.", "The relaxed crystal is itself among the listed phases, one from the Materials Project, and the Materials Project or the COD lists a sample in its space group.", "Formation energies here have false steps from one lanthanide to the next. The energy above the hull mostly cancels these steps. These calculations overstate the lanthanides' contraction. In our r²SCAN tests against measured cells, insulators' volumes were typically 2% too large with Pr or Nd and 1 to 2% too small with Dy to Tm, against 0.5% too large with Y, La or Lu.", "No moments survive from a start with parallel spins."]}, "run_times": {"relaxation_and_ground_state": ["The learned potential PET-OMat, first guess at the structure, which DFT may not use (28 atoms): 8 s on 4 vCPUs (Intel Xeon).", "Our DFT code, r²SCAN single point, 4 runs (28 atoms): from 6 s (5×5×5 k-mesh, spin-polarised, light settings) to 11 s (7×7×7 k-mesh) on 4 vCPUs (AMD EPYC), summing to 35 s.", "Our DFT code, r²SCAN relaxation (28 atoms, 6×6×6 k-mesh, 5 steps): 8 s on 16 vCPUs (Intel Xeon).", "Our DFT code, r²SCAN single point with band energies (28 atoms, 6×6×6 k-mesh, bands at 47 k-points): 5 s on 16 vCPUs (AMD EPYC).", "Together these used 6.3 vCPU-minutes."]}}